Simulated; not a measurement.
{"formula": "Ca2ZnAl2", "space_group": "Immm", "property": "plasma frequency and Fermi velocity", "method": {"name": "r²SCAN", "program": "The DFT code and BoltzTraP2 26.3.1", "known_error": "In our tests on 28 metals, its plasma frequencies missed the measured ones by 13% in the median and were mostly too high, most of all in the magnets Fe and FeSn, at 1.7 and 2.6 times the measured."}, "notes": ["BoltzTraP2 interpolated the bands from 13202 irreducible k-points. The sums over the Fermi surface are at 300 K, without spin–orbit coupling. The plasma frequency is Drude's, unscreened. All electrons are taken to have one mean free path λ, which isn't calculated. Correlations that make electrons heavier are left out."], "values": {"plasma_frequency_eV": 4.27, "rms_fermi_velocity_1e5_m_per_s": 6.06, "resistivity_times_mean_free_path_1e-16_ohm_m2": 17.4, "lowest_plasma_frequency_eV": 2.84, "highest_plasma_frequency_eV": 4.96, "resistivity_times_mean_free_path_along_best_axis_1e-16_ohm_m2": 13.2, "resistivity_times_mean_free_path_along_worst_axis_1e-16_ohm_m2": 33.2}, "structure": {"cell": {"a": 4.386, "b": 5.561, "c": 9.774}, "sites": [["Ca", "4i", 0, 0, 0.3031], ["Zn", "2b", 0, 0.5, 0.5], ["Al", "4g", 0, 0.252, 0]], "relaxed_in": "r²SCAN", "starting_structure": "a calculated one from the Alexandria database"}, "ground_state": {"method": "r²SCAN", "program": "dft", "energy_above_hull_meV_per_atom": 60, "magnetic_order": "none"}, "notes_on_the_results": {"notes": ["The plasma frequency is 4.96 eV along b, 4.68 along a and 2.84 along c, with a root mean square of 4.27. On their own k-mesh, these sums have 0.45 states per eV and atom at the Fermi level.", "The resistivity times λ is 13.2 × 10⁻¹⁶ Ω m² along b, 15.0 along a and 33.2 along c, with a harmonic mean of 17.4."]}, "run_times": {"this_property": ["r²SCAN single point with band energies, 7 runs (5 atoms, 432 k-points): from 8 s (bands at 130 k-points) to 24 s (bands at 320 k-points) on 4 vCPUs, summing to 1.8 min.", "r²SCAN single point with band energies, 8 runs (5 atoms, 432 k-points): from 6 s (bands at 795 k-points) to 29 s (bands at 3,300 k-points) on 16 vCPUs, summing to 2.3 min.", "BoltzTraP2, band interpolation and Boltzmann transport, 4 runs (5 atoms, 4 bands): from 6 s (130 irreducible k-points) to 31 s (2,189 irreducible k-points) on 4 vCPUs (AMD EPYC), summing to 54 s.", "BoltzTraP2, band interpolation and Boltzmann transport, 2 runs (5 atoms, 4 bands): 2.5 min (5,836 irreducible k-points) and 13 min (13,202 irreducible k-points) on 32 vCPUs (AMD EPYC).", "Together these used 9.2 vCPU-hours."]}}